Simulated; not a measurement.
{"formula": "SrAgSeF", "space_group": "P4/nmm", "property": "Seebeck coefficient against doping and temperature", "of": {"carriers": "electrons"}, "method": {"name": "Boltzmann equation at a constant relaxation time, on HSE06's bands with spin–orbit coupling, as our own script fitted them to its levels and r²SCAN's", "program": "The DFT code and BoltzTraP2 26.3.1", "known_error": "In our only tests with gaps over 1 eV in r²SCAN, on three oxides and TiCoSb, whose gaps reach 2.2 eV, it fell short of all 14 measured coefficients, typically by a third. Our checks add no k-points between the lines that a note describes, so a value can occasionally be off by several times what they show, above all where many bands cross near an edge, as in a supercell."}, "notes": ["Each mass is that of one parabolic band with as many electrons and the same conductivity or Seebeck coefficient.", "The values without an axis are for grains of all orientations side by side.", "While one sign of carrier conducts, the coefficient depends on how the relaxation time changes with energy, and not on its length. The second set of values has scattering in proportion to the density of states, which in doped crystals missed measurements by more, nearly always falling short, and sometimes had the wrong sign.", "The highest power factor is sought among the dopings of 10¹⁷ to 10²¹ per cm³ that give the coefficient the carriers' own sign, and leave the Fermi level within 0.5 eV of the gap.", "Doping only moves the Fermi level in the static crystal's bands, which is crude at 10²¹ per cm³. Phonon drag and polarons are left out, and whether the crystal can be so doped or so heated isn't calculated.", "The remaining notes are on the crystal's structure and ground state.", "r²SCAN puts Cu's and Ag's filled d levels too high, so such a compound's gap is typically 0.6 to 1.1 eV too narrow, and can close."], "caution": "Some of these results are doubtful; see the notes after them.", "values": {"net_doping_per_cm3": [1e+18, 1e+19, 1e+20, 1e+21], "seebeck_coefficient_microvolt_per_K": {"300 K": [-338, -156, -44, null], "600 K": [-430, -238, -86, null], "900 K": [-486, -291, -121, null]}, "seebeck_coefficient_with_scattering_by_density_of_states_microvolt_per_K": {"300 K": [-290, -115, -20, null], "600 K": [-376, -186, -43, null], "900 K": [-427, -233, -67, null]}, "seebeck_coefficient_by_axis_microvolt_per_K": {"a": {"300 K": [-338, -156, -45, null], "600 K": [-430, -238, -87, null], "900 K": [-487, -292, -124, null]}, "c": {"300 K": [-338, -156, -43, null], "600 K": [-429, -237, -82, null], "900 K": [-481, -286, -112, null]}}, "conductivity_over_relaxation_time_1e18_per_ohm_m_s": {"300 K": [0.092, 0.89, 7.5, null], "600 K": [0.085, 0.84, 7.2, null], "900 K": [0.079, 0.78, 6.8, null]}, "conductivity_over_relaxation_time_by_axis_1e18_per_ohm_m_s": {"a": {"300 K": [0.1, 0.99, 8.3, null], "600 K": [0.094, 0.93, 8.1, null], "900 K": [0.088, 0.86, 7.7, null]}, "c": {"300 K": [0.071, 0.7, 5.9, null], "600 K": [0.067, 0.65, 5.6, null], "900 K": [0.061, 0.6, 5.2, null]}}, "undoped_seebeck_coefficient_microvolt_per_K": {"900 K": -618}, "undoped_seebeck_coefficient_with_scattering_by_density_of_states_microvolt_per_K": {"900 K": -1079}, "undoped_seebeck_coefficient_by_axis_microvolt_per_K": {"a": {"900 K": -476}, "c": {"900 K": -1182}}, "undoped_conductivity_over_relaxation_time_1e18_per_ohm_m_s": {"900 K": 2.7e-05}, "undoped_conductivity_over_relaxation_time_by_axis_1e18_per_ohm_m_s": {"a": {"900 K": 3.2e-05}, "c": {"900 K": 1.6e-05}}, "undoped_carriers_of_each_sign_per_cm3": {"900 K": 260000000000000.0}, "fermi_level_above_the_conduction_band_bottom_eV": {"300 K": [-0.04, 0.04, 0.23, null], "600 K": [-0.13, 0.0, 0.22, null], "900 K": [-0.25, -0.06, 0.2, null]}, "conductivity_mass_in_electron_masses": {"300 K": [0.31, 0.32, 0.38, null], "600 K": [0.33, 0.34, 0.39, null], "900 K": [0.36, 0.36, 0.41, null]}, "seebeck_mass_in_electron_masses": {"300 K": [0.3, 0.3, 0.32, null], "600 K": [0.31, 0.31, 0.32, null], "900 K": [0.31, 0.32, 0.33, null]}, "highest_power_factor_over_relaxation_time_1e10_W_per_m_K2_s": {"300 K": 2.2, "600 K": 5.9, "900 K": 10}, "doping_at_that_power_factor_per_cm3": {"300 K": 1e+19, "600 K": 4e+19, "900 K": 7e+19}, "seebeck_coefficient_at_that_power_factor_microvolt_per_K": {"300 K": -133, "600 K": -137, "900 K": -145}, "gap_of_these_bands_eV": 1.96}, "structure": {"origin_choice": 2, "cell": {"a": 4.159, "c": 9.329}, "sites": [["Ag", "2a", 0.75, 0.25, 0], ["Sr", "2c", 0.25, 0.25, 0.3523], ["Se", "2c", 0.25, 0.25, 0.8025], ["F", "2b", 0.75, 0.25, 0.5]], "relaxed_in": "r²SCAN", "starting_structure": "a calculated one, made by putting other elements into a structure from the Materials Project or the Crystallography Open Database and relaxing it with the learned potential PET-OMat"}, "ground_state": {"method": "r²SCAN", "program": "dft", "energy_above_hull_meV_per_atom": 0, "magnetic_order": "none"}, "notes_on_the_results": {"notes": ["The bands are r²SCAN's, corrected by a fit to HSE06's own levels at 40 k-points. Near the edges the fit misses a point that is left out of it by about 1 meV, on average.", "The bands have a gap of 1.96 eV, against a gap of 1.47 eV in r²SCAN with spin–orbit coupling.", "Within 0.3 eV of their bottom, the conduction bands have minima at Γ (one valley).", "The sums count the calculated bands' states within 1.2 eV of the band edges, with BoltzTraP2's limit on the Fermi function's argument (fd._FD_XMAX) set to 60. For the second set, our script finds the mean squared velocity at each energy in bins of 0.005 meV, on up to eight randomly shifted k-meshes.", "BoltzTraP2 interpolated the bands from 509 k-points that symmetry leaves distinct, and misses further points near the edges by about 1 meV. The crystal's lattice planes lie up to 9.3 Å apart, so each k-point near a band edge was put on a line of 16 across the zone, at right angles to those planes. As a check, the sums were repeated with lines of half as many, and with a Fourier series that is smoother from one line to the next, each time with other random shifts. That changes the given tables of Seebeck coefficients and conductivities by 1% or less, with a coefficient's size taken as at least 86 μV/K and at most 500.", "The undoped values hang on the gap, and the coefficient above all on the assumption that electrons and holes have the same relaxation time. At 900 K they hold only for a perfect crystal, since a real one's defects can outnumber so few carriers. At 300 and 600 K so few carriers cross the gap that they aren't given.", "A null Seebeck coefficient at one doping is where the Fermi level would lie over 0.5 eV beyond the gap, which wasn't calculated."]}, "run_times": {"this_property": ["r²SCAN+SOC single point with band energies, 3 runs (8 atoms, 64 k-points): from 12 s (bands at 40 k-points) to 15 s (bands at 66 k-points) on 16 vCPUs (AMD EPYC), summing to 41 s.", "r²SCAN+SOC single point with band energies, 3 runs (8 atoms, 64 k-points): from 17 s (bands at 10 k-points) to 20 s (bands at 13 k-points) on 4 vCPUs (AMD EPYC), summing to 56 s.", "Gaussian-process model of a hybrid's correction to the bands, 3 runs: 1 to 2 s each on 4 vCPUs (AMD EPYC), summing to 4 s.", "HSE06+SOC single point with band energies, 2 runs (8 atoms, 32 k-points, light settings): 59 s (bands at 12 k-points) and 74 s (bands at 18 k-points) on 16 vCPUs (AMD EPYC).", "r²SCAN+SOC single point with band energies, 3 runs (8 atoms, 64 k-points, bands at 121 k-points): 22 to 43 s each on 16 vCPUs (Intel Xeon), summing to 98 s.", "BoltzTraP2, band interpolation and Boltzmann transport, 3 runs (8 atoms, 5 bands): from 9 s (509 irreducible k-points) to 10 s (277 irreducible k-points) on 4 vCPUs (AMD EPYC), summing to 29 s.", "BoltzTraP2, band interpolation and search for valleys (8 atoms, 5 bands, 152 irreducible k-points): 2 s on 4 vCPUs (AMD EPYC).", "Together these used 79 vCPU-minutes."]}}